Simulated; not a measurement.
{"formula": "SnV3Br8", "space_group": "R-3m", "property": "effective masses", "method": {"name": "r²SCAN+U+rVV10 without spin–orbit coupling or phonons, as the bare bands' conductivity masses, averaged over each edge's carriers at 300 K", "program": "The DFT code and BoltzTraP2 26.3.1"}, "notes": ["A carrier's mass is the harmonic mean over directions.", "The distance to the next band is the least at one k-point, among the states within 0.1 eV of the edge.", "The moments are held in their order, which a real crystal may have lost at 300 K. Another order, even of nearly the same energy, can halve or double a heavy mass.", "Values are capped at 50 mₑ. A heavier mass is only rough, and the interpolation's noise can make it far too light.", "These masses can depend strongly on the U, and with the same U two codes differed by a quarter in one of our tests. Real carriers in such a crystal may hop as small polarons, which are left out.", "The remaining notes are on the crystal's structure and ground state.", "In our tests on five chlorides and bromides, the gap in r²SCAN with a U was up to 1.5 eV too narrow.", "r²SCAN+U+rVV10 can choose the wrong magnetic order, or give one to a crystal that really has none."], "caution": "Some of these results are doubtful; see the notes after them.", "values": {"electron_mass_mₑ": 3.9, "electron_masses_by_direction_mₑ": {"in the ab plane": 2.6, "along c": "over 50"}, "electron_density_of_states_mass_mₑ": 9.4, "effective_density_of_conduction_states_at_300_K_per_cm3": 7.2e+20, "distance_to_the_next_conduction_band_of_its_spin_eV": 0.0, "hole_mass_mₑ": "over 50", "hole_masses_by_direction_mₑ": {"in the ab plane": "over 50", "along c": 34}, "hole_density_of_states_mass_mₑ": 15, "effective_density_of_valence_states_at_300_K_per_cm3": 1.4e+21, "distance_to_the_next_valence_band_of_its_spin_eV": 0.41}, "structure": {"cell": {"a": 7.895, "c": 18.718}, "sites": [["Sn", "3a", 0, 0, 0], ["V", "9e", 0.5, 0, 0], ["Br", "6c", 0, 0, 0.2559], ["Br", "18h", 0.1522, 0.8478, 0.5847]], "relaxed_in": "r²SCAN+U+rVV10 (U = 1 eV on V)", "starting_structure": "a calculated one from the Alexandria database"}, "ground_state": {"method": "r²SCAN+U+rVV10", "program": "dft", "energy_above_hull_meV_per_atom": 47, "magnetic_order": "antiferromagnetic", "kind_of_order_is_decided_in_this_method": false}, "notes_on_the_results": {"notes": ["Electrons: 2.64 mₑ in the ab plane and 56 along c, with a harmonic mean of 3.87. Their density-of-states mass, with all bands and valleys, is 9.35 mₑ. At the edge's own wavevector, the next band of its spin lies 0.08 eV higher. Among the states within 0.1 eV of the edge, that vertical distance falls to zero.", "Holes: 110 mₑ in the ab plane and 33.6 along c, with a harmonic mean of 63. Their density-of-states mass, with all bands and valleys, is 14.8 mₑ. At the edge's own wavevector, the next band of its spin lies 0.64 eV lower. Among the states within 0.1 eV of the edge, that vertical distance falls to about 0.41 eV.", "The magnetic cell is twice as large as the crystal's primitive cell. That folds the bands, so the next band can be the same one, brought from another wavevector.", "The remaining notes are on the crystal's structure and ground state.", "The crystal's relaxation began in space group C2/m with 12 atoms in the primitive cell, and ended within 0.03 Å of the higher symmetry of space group R-3m.", "The magnetic order is undecided, since the lowest states are too close to rank with confidence.", "The gap depends on the order: in r²SCAN+U+rVV10 and on the same k-points, another state, with a net moment of 9.0 μB per formula unit, has a gap that is 0.37 eV narrower."], "on_the_method": {"known_error": "We have no test on magnets or on bands as narrow as its electrons' and holes', whose masses depend strongly on the functional and the U, and whose real carriers often hop as small polarons."}}, "run_times": {"this_property": ["r²SCAN+U+rVV10 single point with band energies, 7 runs (24 atoms, 64 k-points, spin-polarised): from 19 s (bands at 14 k-points) to 2.6 min (bands at 320 k-points) on 16 vCPUs, summing to 9.6 min.", "BoltzTraP2, band interpolation and Boltzmann transport (24 atoms, 20 bands, 461 irreducible k-points): 18 s on 4 vCPUs (Intel Xeon).", "Together these used 2.6 vCPU-hours."]}}